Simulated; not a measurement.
{"series": "Ir(acac)3* + O* → Ir(CH3C(O)CC(CH3)O)(acac)2* + OH* (acac is acetylacetonate, C5H7O2) on Ir(111)", "what_changes": "the layer that covers the face", "about": "These values are gathered from the members' own records, and the series may have further members that aren't given here. A pair of members is compared in the methods that have both. The methods disagree on it if two put it in opposite orders, each by more than any stated margin, and it's otherwise too close to tell if one is within that margin. Signs are counted likewise. A percentage is null where the mean size is within the margin. Agreement between methods doesn't show that they're right.", "quantities": [{"quantity": "the top above the reactants, in eV", "methods_and_checks": ["Plane-wave PAW DFT. rev-vdW-DF2 made the structures and vibrations, from starts that learned potentials proposed, and r²SCAN+rVV10, optB88-vdW and RPBE are single points on those structures. optB88-vdW is close kin to rev-vdW-DF2, so their agreement shows little. RPBE has no dispersion, so it binds large fragments too weakly, to the slab and to each other. A star marks what is adsorbed. Energies are electronic, with no zero-point energy unless they say so. PET-MAD ran with D3 dispersion. A covered cell keeps its whole layer, and no barrier to getting through that is counted. Against 15 barriers of small molecules on Ru, Rh, Ir and NiAl, derived from measurements (three are those of functionals that match molecular beams, one of them RPBE), the mean absolute error was 0.41 eV (46% of the mean size) in rev-vdW-DF2, 0.50 (55%) in r²SCAN+rVV10, 0.35 (39%) in optB88-vdW and 0.16 (18%) in RPBE. On average rev-vdW-DF2 put the 7 from the gas 0.56 eV (77%) too low, the 5 splittings on the surface 0.29 eV (31%) too low and the 3 recombinations 0.28 eV (22%) too high. In rev-vdW-DF2, 29 differences between them of over 0.2 eV (0.87 on average) were 58% off, and 86% had the right sign. So rev-vdW-DF2 missed our pass mark (0.2 eV and 25%, with differences under 50% off and 85% right in sign). RPBE met it. Trends between faces are barely tested. No measured case had a halogen, a precursor or a large ligand, or was on Mo or a silicide. That check is of clean faces. Among spectators only two values were checked, water's binding among O on Ru and CO's barrier to burning among O on Rh (with 0.44 of a layer, against the measured 0.5), and the mean absolute error was 0.18 eV (20% of the mean size) in rev-vdW-DF2, 0.33 (37%) in r²SCAN+rVV10, 0.18 (21%) in optB88-vdW and 0.27 (30%) in RPBE. These are too few for a pass."], "members": [{"member": "none", "rev-vdW-DF2": 1.43, "r²SCAN+rVV10": 1.59, "optB88-vdW": 1.37, "RPBE": 1.17}, {"member": "O*, 8 in the cell, or 5.0 a nm²", "note": "Its own record lists doubts.", "rev-vdW-DF2": 0.93, "r²SCAN+rVV10": 1.3, "optB88-vdW": 0.85, "RPBE": 0.52}], "agreement": {"margin": 0.05, "all methods but RPBE": {"on_each_member's_sign": {"agree": 2, "disagree": 0}, "on_each_pair's_order": {"agree": 1, "disagree": 0}}, "all methods": {"on_each_member's_sign": {"agree": 2, "disagree": 0}, "on_each_pair's_order": {"agree": 1, "disagree": 0}}, "r²SCAN+rVV10 against rev-vdW-DF2": {"on_each_member's_sign": {"agree": 2, "disagree": 0}, "on_each_pair's_order": {"agree": 1, "disagree": 0}, "mean_difference": 0.265, "mean_absolute_difference_as_percent_of_the_mean_size": 22.5, "mean_absolute_difference_in_changes_between_members_as_percent_of_their_mean_size": 42.0}, "optB88-vdW against rev-vdW-DF2": {"on_each_member's_sign": {"agree": 2, "disagree": 0}, "on_each_pair's_order": {"agree": 1, "disagree": 0}, "mean_difference": -0.07, "mean_absolute_difference_as_percent_of_the_mean_size": 5.9, "mean_absolute_difference_in_changes_between_members_as_percent_of_their_mean_size": 4.0}, "RPBE against rev-vdW-DF2": {"on_each_member's_sign": {"agree": 2, "disagree": 0}, "on_each_pair's_order": {"agree": 1, "disagree": 0}, "mean_difference": -0.335, "mean_absolute_difference_as_percent_of_the_mean_size": 28.4, "mean_absolute_difference_in_changes_between_members_as_percent_of_their_mean_size": 30.0}}}]}